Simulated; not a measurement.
{"formula": "Mn3O5(OH)", "space_group": "Cm", "property": "relaxed structure and formation energy", "method": {"name": "r²SCAN+U (U = 1.7 eV on Mn)", "program": "dft", "known_error": "On oxides and halides with a U in our tests, it missed measured formation enthalpies by 0.03 eV per atom and volumes by 1% on average. Its competing phases and elements may have used any of our builds. Put on one zero, their energies agreed within 0.13 meV per atom in nine of ten, but about one magnetic run in fifty ended in another state."}, "notes": ["A learned potential took the relaxation's first steps, and DFT finished it. No distortion of lower symmetry was looked for, except any that an order of spins or orbitals brings, so the crystal may be unstable against one.", "The hull is built from a list of measured and predicted phases of these elements, in the same method. Most of those were relaxed by a learned potential and then loosely by DFT, which in a few left the potential's cell as it was.", "The energies of the metals with a U, and of O₂, F₂ and Cl₂, each have a shift that is fitted to measured formation enthalpies.", "A label such as Mn1 counts that element's sites, in the structure's order.", "The formation energy is relative to Mn's fitted energy, O₂'s fitted energy and H₂ molecules.", "Our list of phases has no other structure of this formula, so none was compared.", "In our tests on oxides, the gap in r²SCAN with a U missed measured ones by 0.5 eV on average, and was about as often too wide as too narrow.", "r²SCAN+U can choose the wrong magnetic order, or give one to a crystal that really has none."], "caution": "Some of these results are doubtful; see the notes after them.", "structure": {"cell": {"a": 14.408, "b": 2.873, "c": 4.488, "beta": 93.67}, "sites": [["Mn", "2a", 0, 0, 0], ["Mn", "2a", 0.3076, 0, 0.0398], ["Mn", "2a", 0.6538, 0, 0.5016], ["O", "2a", 0.1026, 0, 0.6941], ["O", "2a", 0.2125, 0, 0.3024], ["O", "2a", 0.421, 0, 0.8356], ["O", "2a", 0.5565, 0, 0.2171], ["O", "2a", 0.7621, 0, 0.8041], ["O", "2a", 0.8667, 0, 0.2729], ["H", "2a", 0.8539, 0, 0.4847]], "relaxed_in": "r²SCAN+U (U = 1.7 eV on Mn)", "before_relaxation": {"source": "a calculated one from the Materials Project", "space_group": "Cm", "cell": {"a": 14.171, "b": 2.997, "c": 4.626, "beta": 92.09}, "sites": [["Mn", "2a", 0, 0, 0], ["Mn", "2a", 0.3073, 0, 0.0427], ["Mn", "2a", 0.6532, 0, 0.5185], ["O", "2a", 0.0901, 0, 0.704], ["O", "2a", 0.2169, 0, 0.3371], ["O", "2a", 0.4243, 0, 0.8189], ["O", "2a", 0.5544, 0, 0.2069], ["O", "2a", 0.7556, 0, 0.8291], ["O", "2a", 0.8805, 0, 0.2532], ["H", "2a", 0.8863, 0, 0.4665]]}}, "values": {"formation_energy_eV_per_atom": -1.76, "energy_above_hull_meV_per_atom": 17, "band_gap_eV": 0.99, "gap_is_direct": false, "least_direct_gap_eV": 1.18, "density_g_per_cm3": 4.69, "volume_Å3_per_atom": 9.27, "magnetic_order": "ferrimagnetic", "kind_of_order_is_decided_in_this_method": true, "net_moment_μB_per_formula_unit": 4.0, "dimensions_of_bonding": 3, "is_polar": true, "nearest_neighbours_Å": {"O–H": 0.98, "Mn–O": 1.83}, "neighbours": {"Mn1": "6 O (5 at 1.89 to 2.08 and 1 at 2.34 Å) [MnO₆ octahedron, uneven bonds, angles 74 to 100°]", "Mn2 and Mn3": "6 O at 1.83 to 2.00 Å [MnO₆ octahedron, angles 81 to 102°]", "O1": "3 Mn (2 at 1.85 and 1 at 2.08 Å, the nearest two 102° apart)", "O2 and O5": "3 Mn at 1.86 to 2.00 Å", "O3": "3 Mn (1 at 1.92 and 2 at 1.95 Å)", "O4": "3 Mn (1 at 1.83 and 2 at 1.89 Å)", "O6": "1 H at 0.98 Å and 3 Mn (2 at 1.94 and 1 at 2.34 Å, the nearest two 95° apart)", "H": "1 O at 0.98 Å, facing 1 O at 2.01 Å (O–H···O 150°)"}, "shortest_distances_of_other_pairs_Å": {"Mn–Mn": 2.87}, "lowest_mixture_of_other_formulas": [{"formula": "MnO2", "space_group": "P4_2/mnm", "share_of_atoms": 0.6, "formation_energy_eV_per_atom": -1.836, "structure_is_from": "the Materials Project"}, {"formula": "MnO(OH)", "space_group": "P2_1/c", "share_of_atoms": 0.4, "formation_energy_eV_per_atom": -1.69, "structure_is_from": "the Materials Project"}], "energy_above_that_mixture_meV_per_atom": 17}, "notes_on_the_results": {"notes": ["Through their 6 O, Mn1 and Mn2 each share edges with 4 Mn, and corners with 4 Mn (Mn–O–Mn 128 to 131°). Through its 6 O, Mn3 shares edges with 2 Mn, and corners with 8 Mn (Mn–O–Mn 128 to 131°).", "Occupations of the d shells' natural orbitals, out of 1 for each spin, with U = 1.7 eV on Mn: Mn1, majority 0.99 × 3, 0.96, 0.45 and minority 0.26, 0.14, 0.08 × 2, 0.07; Mn2, majority 0.99 × 3, 0.53, 0.47 and minority 0.31 × 2, 0.15, 0.12, 0.09; Mn3, majority 0.99 × 3, 0.45, 0.44 and minority 0.34, 0.32, 0.16, 0.15, 0.13.", "The electrons with a U may settle in several states, and this is the lowest that a search found in this cell.", "The band gap is indirect, from a point near k = (0.5, 0, 0.29) to a point near k = (0.58, 0.37, −0.12). Both edges of the gap belong to the majority spin. The least direct gap within one spin lies at a point near k = (0.67, 0.37, 0.33). Here k is in the reciprocal axes of the conventional cell."]}, "run_times": {"relaxation_and_ground_state": ["r²SCAN+U single point, 21 runs (10 atoms, spin-polarised): from 9 s (60 k-points, light settings) to 54 s (135 k-points) on 4 vCPUs (Intel Xeon), summing to 9.8 min.", "r²SCAN+U single point, 28 runs (spin-polarised): from 5 s (20 atoms, 120 k-points, light settings) to 94 s (40 atoms, 84 k-points, light settings) on 16 vCPUs, summing to 8.8 min.", "r²SCAN+U search for the lowest filling of the orbitals, 2 runs (10 atoms, 30 k-points, spin-polarised, light settings): 9 to 25 s each on 4 vCPUs (Intel Xeon).", "r²SCAN+U relaxation, 6 runs (spin-polarised): from 14 s (10 atoms, 392 k-points, 7 steps) to 82 s (10 atoms, 392 k-points, 14 steps) on 16 vCPUs, summing to 4.5 min.", "r²SCAN+U single point with band energies, 3 runs (10 atoms, 450 k-points, spin-polarised): from 8 s (bands at 49 k-points) to 12 s (bands at 15 k-points) on 16 vCPUs, summing to 30 s.", "Together these used 4.4 vCPU-hours."]}}